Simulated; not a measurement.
{"formula": "LaBi2O4Se", "space_group": "P4/mmm", "property": "relaxed structure and formation energy", "method": {"name": "r²SCAN", "program": "dft", "known_error": "On oxides and halides in our tests, it missed measured formation enthalpies by 0.07 eV per atom and volumes by 1% on average. Its competing phases and elements may have used any of our builds. Put on one zero, their energies agreed within 0.13 meV per atom in nine of ten, but about one magnetic run in fifty ended in another state."}, "notes": ["A learned potential took the relaxation's first steps, and DFT finished it. No distortion of lower symmetry was looked for, except any that an order of spins or orbitals brings, so the crystal may be unstable against one.", "The values with spin–orbit coupling rest on a further run, with no atom moved and the spins started along c. All the others leave it out. In our tests on four compounds of Pb, formation energies lay 0.12 eV per atom below measured enthalpies on average without the coupling, and 0.03 below with it.", "The hull is built from a list of measured and predicted phases of these elements, in the same method. Most of those were relaxed by a learned potential and then loosely by DFT, which in a few left the potential's cell as it was.", "Without spin–orbit coupling, which lowers free atoms of Tl, Pb, Bi and Po, the cohesive energy is too high.", "The states at the Fermi level are averaged over about 0.1 eV.", "The formation energy is relative to double hcp La, rhombohedral Bi, O₂ molecules and trigonal Se.", "Our list of phases has no other structure of this formula, so none was compared.", "Without a U, r²SCAN can turn an insulating oxide or halide with moments into a metal.", "r²SCAN can give a metal moments that are too large, or that the real one lacks, and can choose the wrong order."], "caution": "Some of these results are doubtful; see the notes after them.", "structure": {"cell": {"a": 3.936, "c": 9.496}, "sites": [["La", "1a", 0, 0, 0], ["Bi", "2h", 0.5, 0.5, 0.2751], ["O", "4i", 0, 0.5, 0.1607], ["Se", "1b", 0, 0, 0.5]], "relaxed_in": "r²SCAN", "before_relaxation": {"source": "a calculated one from the Alexandria database", "space_group": "P4/mmm", "cell": {"a": 3.962, "c": 9.553}, "sites": [["La", "1a", 0, 0, 0], ["Bi", "2h", 0.5, 0.5, 0.2756], ["O", "4i", 0, 0.5, 0.1592], ["Se", "1b", 0, 0, 0.5]]}}, "values": {"formation_energy_eV_per_atom": -1.846, "energy_above_hull_meV_per_atom": 80, "cohesive_energy_eV_per_atom": 4.64, "band_gap_eV": 0.0, "states_at_fermi_level_per_eV_per_atom": 0.18, "unenhanced_sommerfeld_coefficient_mJ_per_K2_per_mol_of_atoms": 0.42, "density_g_per_cm3": 7.9, "volume_Å3_per_atom": 18.39, "magnetic_order": "ferromagnetic", "kind_of_order_is_decided_in_this_method": false, "net_moment_μB_per_formula_unit": 1.0, "formation_energy_with_spin_orbit_eV_per_atom": -1.739, "band_gap_with_spin_orbit_eV": 0.0, "states_at_fermi_level_with_spin_orbit_per_eV_per_atom": 0.2, "dimensions_of_bonding": 3, "is_polar": false, "nearest_neighbours_Å": {"Bi–O": 2.25, "La–O": 2.49, "Bi–Se": 3.51}, "neighbours": {"La": "8 O at 2.49 Å [LaO₈ cube]", "Bi": "4 O at 2.25 Å and 4 Se at 3.51 Å", "O": "2 Bi at 2.25 Å (122° apart) and 2 La at 2.49 Å", "Se": "8 Bi at 3.51 Å"}, "shortest_distances_of_other_pairs_Å": {"La–Bi": 3.82, "La–La": 3.94, "Bi–Bi": 3.94}, "lowest_mixture_of_other_formulas": [{"formula": "Bi2O2Se", "space_group": "I4/mmm", "share_of_atoms": 0.402, "formation_energy_eV_per_atom": -1.048, "structure_is_from": "the Materials Project"}, {"formula": "La3Bi5O12", "space_group": "I-43m", "share_of_atoms": 0.357, "formation_energy_eV_per_atom": -2.251, "structure_is_by_analogy": true}, {"formula": "La2O2(SeO3)", "space_group": "Cmc2_1", "share_of_atoms": 0.143, "formation_energy_eV_per_atom": -2.755, "structure_is_from": "our own calculations"}, {"formula": "La4O4Se3", "space_group": "Amm2", "share_of_atoms": 0.098, "formation_energy_eV_per_atom": -3.128, "structure_is_from": "the Materials Project"}], "energy_above_that_mixture_meV_per_atom": 80}, "notes_on_the_results": {"notes": ["Through its 8 O, La shares edges with 4 La and 8 Bi. Through its 4 O and 4 Se, Bi shares faces with 5 Bi, edges with 4 La and 4 Bi, and corners with 8 Bi.", "The magnetic order is undecided, since the lowest states are too close to rank with confidence.", "Its electrons could fill whole bands, but these overlap the next by at least 0.83 eV."]}, "run_times": {"relaxation_and_ground_state": ["The learned potential PET-MAD, first guess at the structure, which DFT may not use (8 atoms): 15 s on 4 vCPUs (AMD EPYC).", "r²SCAN single point, 9 runs: from 6 s (8 atoms, 196 k-points, light settings) to 17 s (16 atoms, 100 k-points, spin-polarised, light settings) on 4 vCPUs (AMD EPYC), summing to 1.7 min.", "r²SCAN single point, 3 runs (spin-polarised, light settings): from 6 s (16 atoms, 128 k-points) to 23 s (32 atoms, 64 k-points) on 16 vCPUs (AMD EPYC), summing to 37 s.", "r²SCAN relaxation, 4 runs (spin-polarised): from 11 s (8 atoms, 256 k-points, 6 steps) to 17 s (16 atoms, 324 k-points, 4 steps) on 16 vCPUs (AMD EPYC), summing to 55 s.", "r²SCAN single point with band energies (8 atoms, 648 k-points, bands at 160 k-points, spin-polarised): 13 s on 16 vCPUs (AMD EPYC).", "r²SCAN single point with band energies (8 atoms, 648 k-points, bands at 14 k-points, spin-polarised): 24 s on 4 vCPUs (AMD EPYC).", "r²SCAN single point with density of states (8 atoms, 128 k-points, 1,024-point k-mesh for the density of states, spin-polarised): 11 s on 16 vCPUs (AMD EPYC).", "r²SCAN+SOC single point with density of states (8 atoms, 128 k-points, 1,024-point k-mesh for the density of states): 24 s on 16 vCPUs (AMD EPYC).", "Together these used 47 vCPU-minutes."]}}